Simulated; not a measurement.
{"formula": "CsSr(CO3)2", "space_group": "C2/c", "property": "Bader charges", "method": {"name": "r²SCAN, with Bader's analysis of the density", "program": "our DFT code", "known_error": "In our tests on over 100 crystals, our DFT code's and VASP's mean charges of an element differed by 0.01 e in the median, and by about 0.3 e at most, in perchlorates, where our DFT code's match a calculation with all the electrons."}, "notes": ["A Bader charge is not an oxidation state: in a salt it's usually smaller, and in an alloy it also counts how the atoms share the space.", "Our own script averages the atoms' charges, and gives any maximum of the density on a bond between two like atoms of a non-metal or metalloid to those atoms.", "Electrons between the atoms, as in an electride, count as an atom's unless the density has a maximum there.", "The remaining notes are on the crystal's structure and ground state.", "r²SCAN can give a metal moments that are too large, or that the real one lacks, and can choose the wrong order."], "caution": "The crystal's structure or ground state is in some doubt; see the notes after the results.", "values": {"mean_charges_e": {"Cs": 0.91, "Sr": 1.72, "C": 2.39, "O": -1.23}, "mean_basin_volumes_Å3": {"Cs": 35.4, "Sr": 17.3, "C": 3.2, "O": 17.8}}, "structure": {"cell": {"a": 9.364, "b": 10.197, "c": 7.61, "beta": 112.64}, "sites": [["Cs", "4e", 0, 0.1195, 0.25], ["Sr", "4e", 0, 0.6088, 0.25], ["C", "8f", 0.2264, 0.3822, 0.2486], ["O", "8f", 0.0946, 0.3809, 0.1077], ["O", "8f", 0.1793, 0.2124, 0.7256], ["O", "8f", 0.2413, 0.0207, 0.637]], "relaxed_in": "r²SCAN", "starting_structure": "a calculated one from the Alexandria database"}, "ground_state": {"method": "r²SCAN", "program": "our DFT code", "energy_above_hull_meV_per_atom": 70, "magnetic_order": "ferromagnetic", "kind_of_order_is_decided_in_this_method": false}, "notes_on_the_results": {"notes": ["The remaining notes are on the crystal's structure and ground state.", "The magnetic order is undecided, since a rougher run with opposed spins, which are slight within the atomic spheres, ended near or below parallel spins and wasn't followed up.", "The crystal's carriers and moments are those of holes in its anions' p bands. A functional without exact exchange spreads such holes too far, and so can a hybrid on the same symmetric structure. A real crystal would probably trap them, on single anions or in bonds between two, and not be a magnetic metal."]}, "run_times": {"this_property": ["Our DFT code, r²SCAN single point with Bader charges (20 atoms, 294 k-points, spin-polarised): 1.8 min on 16 vCPUs (Intel Xeon)."]}}